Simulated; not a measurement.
{"subject": "A step of wet etching: the In–N bond of [In(OH)₃–NH₂]⁻, attacked in water by H₃O⁺ (hydrolysis), with 3 further water molecules", "context": "The cluster is a free molecule that stands for one site of InN in an alkali, with no lattice to hold it. A metal starts with at most four neighbours here, fewer than it has in many solids, and so may react far more easily than its film. Its levels include its uptake of water, which is taken to be fast, so they aren't like for like with a nonmetal's. It can take up only the case's own few waters, which it shares with any second metal, so it may still have too few. The etchant is met in acid baths. Clusters and etchants are crossed systematically, so this needn't be a workable etch, and one step's rate isn't a film's etch rate.", "cluster_smiles": "[OH][In-:1]([OH])([OH])[NH2:2]", "etchant_smiles": "[OH3+:3]", "numbered_atoms": "1 is the centre, 2 leaves it, and 3 or an atom like it attacks. Protons on N, O, S and halogens are free to move, so the names are of the starting forms.", "total_charge": 0, "method": {"search": "A learned potential (OrbMol-v2), with a correction for the solvent that we fitted to DFT, searched at random for the complexes, intermediates and saddles, with protons passing directly or by way of the other molecules. It kept only paths on which the named etchant breaks the named bond, though a water may bind the centre too, and which leave the cluster's other bonds whole. So an attack by another of the molecules, on another bond or on a capping group may be faster. Most of that search ran on a quicker network that we taught to copy the potential, which then refined the lowest. A second search tried more of the waters on each metal, and other ways of sharing them and their protons, at the minima and saddles of the likelier paths, and a third did so again at those that then seemed to decide the barrier. DFT converged those that seemed clearly lower, and ωB97M-V chose among them. B3LYP-D4 binds each of a metal's ligands about 10 kJ/mol more weakly than ωB97M-V. That, and its liking for H₃O⁺, were then allowed for in choosing those forms, the paths and the side wells. All structures are closed shells, so no path by way of radicals, or of the solid's own electrons and holes, was searched.", "structures_and_vibrations": "B3LYP-D4 in PySCF, in a C-PCM continuum of water with SMD's radii (but at least 2 Å for metals), then converged the lowest candidates, followed each saddle downhill to both its ends by relaxations in short steps, and gave the vibrations, by differences of its forces. Its basis is def2-SVP on H to F, and def2-TZVP on heavier atoms without the main groups' f functions, with diffuse functions on N, chalcogens and halogens. Every structure, vibration and energy here is from DFT or beyond. ", "energies": "Final energies are single points by PySCF, in the def2-TZVPD basis with density fitting, in SMD's continuum of water at 25 °C, with SMD18's radii for Br and I and at least 2 Å for each metal. Elements past Kr have def2's scalar-relativistic core potentials, and there is no other relativity, no spin–orbit coupling and no counterpoise correction. The second continuum is C-PCM, with 1.2 times the van der Waals radii (1.32 Å for H, and at least 2.4 Å for metals) and no surface tensions. The values in a vacuum are on the same structures. There most ions with two or more negative charges don't bind their last electrons, which only the basis holds in. CCSD(T) is a composite estimate of its basis limit in a vacuum, with ωB97M-V's solvation energy added: Hartree–Fock in quadruple zeta, MP2's correlation extrapolated from triple and quadruple zeta (both by PySCF), and Psi4's DLPNO-CCSD(T) less its local MP2 in triple zeta, with its normal cut-offs, but for a tight one on pairs and looser ones on triples. The bases are jun-cc-pV(n+d)Z for H, B to F and Al to Cl, cc-pwCVnZ for the d block, and aug-cc-pwCVnZ less its highest diffuse shell for the heavier p block, with core potentials from Cu on. The d block's outer cores and the heavier p block's d shells are correlated, and other cores are frozen. On 14 small reactions of ours, the local approximation was 0.014 eV (0.6% of their mean size) from canonical CCSD(T) on average, and at most 0.04 eV (3%), and bound every complex a little too weakly.", "charges_and_bond_orders": "Charges, Wiberg's bond orders (both in intrinsic atomic orbitals) and frontier levels are ωB97M-V's in SMD. Atoms are numbered by their lines in that point's own structure, and angles are in degrees.", "free_energies": "A free energy adds to each method's energy the zero-point and thermal terms of a rigid rotor and harmonic oscillator, with Grimme's free-rotor entropy for soft modes, at 1 mol/L. Each state is the lowest arrangement that was found for it, with no symmetry number or entropy of conformers, so values are for one bond. Changes of conformer and of hydrogen bonds, the moves of protons away from an intermediate's centre or within the reactants' and products' complexes, and a metal's uptake of water are all taken to be fast.", "barriers_and_rates": "The barrier is the largest rise in free energy along the path, from the separate reactants, their complex, or any intermediate that is reached before that rise's top. B3LYP-D4, with estimated thermal terms, judges which minima off the path are so reached. But where such a minimum seemed deep enough to raise the barrier, and its way in lay within about 30 kJ/mol of that top, ωB97M-V at 25 °C settles it for all methods. Every method's barrier is along the path that is lowest by ωB97M-V, which needn't be its own lowest. Rates are Eyring's, with no tunnelling or recrossing. The continuum is that of pure water at 25 °C at every temperature, which is a rough stand-in for a hot or concentrated bath, and its own entropy is counted in the energy. Bringing molecules together costs a gas's entropy here, so a barrier from the separate reactants probably grows too fast with temperature, by roughly 15 kJ/mol in 100 K, and these rates give no reliable activation energy."}, "known_errors": "These calculations missed their check against measurements, in every method. On 31 measured rates of molecules in water, ωB97M-V's barriers are 13 kJ/mol (17%) off on average, which is over a hundredfold in rate. It orders 49 of 53 clearly different pairs of molecules' rates rightly, but its differences are about as far off as the measured ones are large. Against 19 etch rates of Si, Ge and their compounds, each taken as one site's barrier, it's 27 kJ/mol (30%) off, and orders only 16 of 21 clear pairs rightly, so it doesn't predict selectivities. Its 22 activation energies are 30 kJ/mol (51%) too low on average. No molecule tested an oxidation, fluoride's attack on Si, or any bond of Si or Ge but Si–O, and nothing tested HfO₂, ZrO₂, a low-k film or any III–V compound but AlN. For metals, ωB97M-V's barriers are 15 kJ/mol (29%) too low on average for eight exchanges on dissolved Al and Ga. Against nine etch rates of metals' oxides they are 44 (54%) too low, and order only 8 of 14 clear pairs rightly. Water's own path also runs in such a bath, so a barrier above water's doesn't mean that this etchant slows the step. In our own tests, three new searches in place of the one, with an earlier and less thorough way of following them up, moved 102 barriers by 4 kJ/mol (6%) on average, 13 of them by over 10, and by at most 26. Converging and vibrating the structures again in a triple-zeta basis on every atom moved 21 smaller cases' barriers by 1.2 kJ/mol (1.4%) on average, and by at most 4. The forces leave out the grid's response. Adding it, on a finer grid, moved 34 structures' free energies by 0.3 kJ/mol on average (0.4% of a typical barrier), and by at most 3.", "separate_reactants": {"about": "The zero of every level is the cluster alone at 1 mol/L, and the etchant together with its waters at 1 mol/L, each in the continuum. Its metal has taken up no more water there, so the other levels include any that it then binds.", "cluster": {"centre": "In2", "centre's_charge": 1.53, "centre's_neighbours": [{"atoms": "In2–N1", "group": "NH₂, which leaves", "length_ang": 2.097, "bond_order": 0.7, "charge": -1.1, "hydrogen_bonds_accepted": 0}, {"atoms": "In2–O3", "group": "OH", "length_ang": 2.102, "bond_order": 0.52, "charge": -1.04, "hydrogen_bonds_accepted": 0, "angle_from_the_leaving_atom": 115}, {"atoms": "In2–O4", "group": "OH", "length_ang": 2.102, "bond_order": 0.51, "charge": -1.04, "hydrogen_bonds_accepted": 0, "angle_from_the_leaving_atom": 117}, {"atoms": "In2–O5", "group": "OH", "length_ang": 2.102, "bond_order": 0.52, "charge": -1.04, "hydrogen_bonds_accepted": 0, "angle_from_the_leaving_atom": 108}], "highest_filled_eV": -9.158, "lowest_empty_eV": 0.344}, "etchant_with_its_waters": {"molecules": "H₃O⁺ + 3 H₂O", "highest_filled_eV": -12.24, "imaginary_modes_counted_as_real_per_cm": ["30i"]}}, "mechanism": "hydrolysis, in which the metal's uptake of water isn't counted as a step of its own", "lowest_path_found": [{"point": "the reactants' complex", "molecules": "InH₈NO₄ + 3 H₂O", "free_energy_at_25_C_kJ_per_mol": {"ωB97M-V": -115.3, "PBE0-D3(BJ)": -114.4, "r²SCAN-D4": -123.8, "LC-ωPBE-D3(BJ)": -113.5, "ωB97M-V in C-PCM": -136.3}, "energy_without_thermal_terms_by_ωB97M-V_kJ_per_mol": -203.3, "centre": "In2", "centre's_charge": 1.59, "centre's_neighbours": [{"atoms": "In2–N5", "group": "NH₃, which leaves", "length_ang": 2.292, "bond_order": 0.34, "charge": -0.81, "hydrogen_bonds_accepted": 0}, {"atoms": "In2–O1", "group": "OH", "length_ang": 2.072, "bond_order": 0.58, "charge": -1.01, "hydrogen_bonds_accepted": 0, "angle_from_the_leaving_atom": 90}, {"atoms": "In2–O3", "group": "OH", "length_ang": 2.109, "bond_order": 0.47, "charge": -0.91, "hydrogen_bonds_accepted": 2, "angle_from_the_leaving_atom": 95}, {"atoms": "In2–O4", "group": "OH", "length_ang": 2.089, "bond_order": 0.52, "charge": -0.96, "hydrogen_bonds_accepted": 1, "angle_from_the_leaving_atom": 96}, {"atoms": "In2–O7", "group": "OH₂", "length_ang": 2.345, "bond_order": 0.25, "charge": -0.76, "hydrogen_bonds_accepted": 0, "angle_from_the_leaving_atom": 179}]}, {"point": "saddle 1", "what": "Between the two ends of its descents, In2–N5 breaks.", "unstable_mode_per_cm": "164i", "that_mode_mostly_changes": ["In2–N5"], "free_energy_at_25_C_kJ_per_mol": {"ωB97M-V": -70.3, "PBE0-D3(BJ)": -73.6, "r²SCAN-D4": -79.4, "LC-ωPBE-D3(BJ)": -69.0, "ωB97M-V in C-PCM": -89.2}, "energy_without_thermal_terms_by_ωB97M-V_kJ_per_mol": -150.1, "centre": "In2", "centre's_charge": 1.61, "centre's_neighbours": [{"atoms": "In2–N5", "group": "NH₃, which leaves", "length_ang": 2.985, "bond_order": 0.1, "charge": -0.84, "hydrogen_bonds_accepted": 1}, {"atoms": "In2–O1", "group": "OH", "length_ang": 2.051, "bond_order": 0.61, "charge": -0.99, "hydrogen_bonds_accepted": 0, "angle_from_the_leaving_atom": 77}, {"atoms": "In2–O3", "group": "OH", "length_ang": 2.067, "bond_order": 0.55, "charge": -0.94, "hydrogen_bonds_accepted": 1, "angle_from_the_leaving_atom": 76}, {"atoms": "In2–O4", "group": "OH", "length_ang": 2.079, "bond_order": 0.53, "charge": -0.94, "hydrogen_bonds_accepted": 1, "angle_from_the_leaving_atom": 164}, {"atoms": "In2–O7", "group": "OH₂", "length_ang": 2.193, "bond_order": 0.32, "charge": -0.76, "hydrogen_bonds_accepted": 0, "angle_from_the_leaving_atom": 64}]}, {"point": "the products' complex", "molecules": "InH₄O₄⁻ + NH₄⁺ + 3 H₂O", "free_energy_at_25_C_kJ_per_mol": {"ωB97M-V": -94.9, "PBE0-D3(BJ)": -103.0, "r²SCAN-D4": -105.6, "LC-ωPBE-D3(BJ)": -98.0, "ωB97M-V in C-PCM": -113.0}, "energy_without_thermal_terms_by_ωB97M-V_kJ_per_mol": -177.9, "centre": "In2", "centre's_charge": 1.61, "centre's_neighbours": [{"atoms": "In2–N5", "group": "NH₄, which leaves", "length_ang": 3.737, "bond_order": 0, "charge": -0.63, "hydrogen_bonds_accepted": 0}, {"atoms": "In2–O1", "group": "OH", "length_ang": 2.097, "bond_order": 0.48, "charge": -0.9, "hydrogen_bonds_accepted": 2}, {"atoms": "In2–O3", "group": "OH", "length_ang": 2.064, "bond_order": 0.6, "charge": -1.0, "hydrogen_bonds_accepted": 0}, {"atoms": "In2–O4", "group": "OH", "length_ang": 2.086, "bond_order": 0.52, "charge": -0.96, "hydrogen_bonds_accepted": 1}, {"atoms": "In2–O6", "group": "OH", "length_ang": 2.08, "bond_order": 0.53, "charge": -0.96, "hydrogen_bonds_accepted": 1}]}], "barrier": {"at_25_C_kJ_per_mol": {"ωB97M-V": 45.0, "PBE0-D3(BJ)": 40.9, "r²SCAN-D4": 44.3, "LC-ωPBE-D3(BJ)": 44.5, "ωB97M-V in C-PCM": 47.1}, "range_over_the_methods_kJ_per_mol": 6.2, "that_range_as_percent_of_ωB97M-V's_barrier": 14, "by_ωB97M-V_it_runs": "from the reactants' complex to saddle 1", "its_parts_by_ωB97M-V_kJ_per_mol": {"energy_in_a_vacuum": 8.7, "the_continuum": 44.5, "zero_point_energy": -7.1, "thermal_enthalpy": 0.0, "minus_T_times_entropy": -1.2}, "the_same_rise_by_the_structures'_B3LYP-D4_kJ_per_mol": 44.2}, "rates": [{"celsius": 25, "barrier_by_ωB97M-V_kJ_per_mol": 45.0, "log10_of_the_rate_per_second_with_1_mol_per_L_of_etchant": {"ωB97M-V": 4.9, "PBE0-D3(BJ)": 5.6, "r²SCAN-D4": 5.0, "LC-ωPBE-D3(BJ)": 5.0, "ωB97M-V in C-PCM": 4.5}}, {"celsius": 80, "barrier_by_ωB97M-V_kJ_per_mol": 45.1, "log10_of_the_rate_per_second_with_1_mol_per_L_of_etchant": {"ωB97M-V": 6.2, "PBE0-D3(BJ)": 6.8, "r²SCAN-D4": 6.3, "LC-ωPBE-D3(BJ)": 6.3, "ωB97M-V in C-PCM": 5.9}}, {"celsius": 160, "barrier_by_ωB97M-V_kJ_per_mol": 45.3, "log10_of_the_rate_per_second_with_1_mol_per_L_of_etchant": {"ωB97M-V": 7.5, "PBE0-D3(BJ)": 8.0, "r²SCAN-D4": 7.6, "LC-ωPBE-D3(BJ)": 7.5, "ωB97M-V in C-PCM": 7.2}}], "net_reaction": {"about": "That bond's reaction with the neutral reagent, between separate molecules in the continuum with no explicit water, each at 1 mol/L but for water, which is pure. Against eight measured equilibria, ωB97M-V's net reactions are 28 kJ/mol (109%) too favourable for the four in which HF replaces a borate's OH, and 6 (47%) off on average for the rest.", "smiles": "O + [NH2][In-]([OH])([OH])[OH] >> N + [OH][In-]([OH])([OH])[OH]", "free_energy_at_25_C_kJ_per_mol": {"ωB97M-V": -46.3, "PBE0-D3(BJ)": -44.9, "r²SCAN-D4": -48.8, "LC-ωPBE-D3(BJ)": -47.7, "CCSD(T)": -46.1, "ωB97M-V in C-PCM": -45.8}, "energy_without_thermal_terms_by_ωB97M-V_kJ_per_mol": -36.2}, "starts_in_the_search": 10435, "series": ["[M(OH)₃–NH₂]⁻, in which what changes is the element M", "[In(OH)₃–NH₂]⁻ with each etchant"], "structures_ang": {"the separate cluster": ["N 1.996 -0.045 0.452", "In -0.051 -0.020 -0.004", "O -0.496 0.530 -1.984", "O -1.079 -1.846 0.162", "O -0.981 1.367 1.271", "H 2.135 -0.275 1.440", "H 2.468 -0.786 -0.073", "H -0.075 1.379 -2.183", "H -1.994 -1.724 -0.134", "H -1.923 1.421 1.052"], "the reactants' complex": ["O -1.513 -2.520 -0.535", "In -0.312 -1.033 0.263", "O 0.976 0.056 -1.003", "O -0.585 -0.264 2.186", "N 1.264 -2.595 0.841", "O -0.715 1.146 -2.752", "O -1.919 0.561 -0.348", "O 1.371 2.520 -0.023", "O -0.952 2.324 1.523", "H -2.345 -2.132 -0.844", "H 1.771 -0.444 -1.240", "H 0.135 -0.542 2.773", "H 2.095 -2.170 1.263", "H 0.892 -3.268 1.517", "H 0.023 0.706 -2.245", "H -0.770 1.436 1.933", "H -0.936 0.533 -3.469", "H -1.684 0.845 -1.266", "H -1.724 1.342 0.230", "H 2.171 2.522 0.522", "H 1.300 1.589 -0.380", "H 1.578 -3.129 0.026", "H -0.122 2.517 1.029"], "saddle 1": ["O -1.419 -2.970 -0.314", "In -0.773 -1.038 -0.548", "O 1.051 -0.623 -1.428", "O -2.139 0.209 -1.499", "N 1.238 -2.196 1.329", "O 2.342 1.362 -0.197", "O -0.738 -0.157 1.460", "O 0.118 2.276 1.128", "O -1.676 2.757 -0.884", "H -2.236 -3.089 -0.821", "H 0.906 -0.348 -2.346", "H -3.046 -0.055 -1.280", "H 2.091 -1.732 1.652", "H 0.983 -2.876 2.048", "H 1.891 0.596 -0.658", "H -1.306 3.168 -1.680", "H 2.997 0.956 0.390", "H -0.411 0.808 1.411", "H 0.009 -0.698 1.802", "H 0.970 2.041 0.681", "H -0.489 2.542 0.392", "H 1.510 -2.740 0.506", "H -1.875 1.809 -1.145"], "the products' complex": ["O -0.006 1.109 1.250", "In -0.657 -0.865 1.523", "O -1.213 -1.040 3.502", "O 0.867 -2.121 0.850", "N 1.502 -0.893 -1.528", "O -2.102 -1.331 0.102", "O -1.178 -0.162 -2.157", "O 2.321 1.433 -0.069", "O -0.976 2.349 -0.928", "H -0.069 1.613 2.076", "H -1.592 -1.921 3.647", "H 1.610 -2.112 1.473", "H 2.079 -1.373 -2.223", "H 1.954 -0.012 -1.211", "H 1.352 -1.488 -0.667", "H -1.573 -0.628 -1.370", "H -2.963 -0.970 0.362", "H 0.560 -0.658 -1.919", "H -1.134 0.774 -1.854", "H 2.259 2.293 -0.511", "H 1.480 1.354 0.461", "H -0.671 1.935 -0.073", "H -1.852 2.714 -0.735"]}, "run_times": ["search by a learned potential (OrbMol-v2) plus a model of solvation, 5 runs (13 to 23 atoms): 116 to 1,236 s each on 16 vCPUs (AMD EPYC, Intel Xeon).", "convergence of saddles, with the descents to their ends, by B3LYP-D4 in C-PCM water, in PySCF (23 atoms): 376 s on 8 vCPUs (AMD EPYC).", "relaxation of the lowest candidates by B3LYP-D4 in C-PCM water, in PySCF, 2 runs (23 atoms): 223 to 240 s each on 8 vCPUs (AMD EPYC).", "vibrations by B3LYP-D4 in C-PCM water, in PySCF, 3 runs (23 atoms): 398 to 608 s each on 16 vCPUs (AMD EPYC, Intel Xeon).", "def2-TZVPD single points in PySCF, in four functionals in SMD water, and in ωB97M-V also in C-PCM and a vacuum, 8 runs (3 to 23 atoms): 14 to 771 s each on 4 vCPUs (AMD EPYC, Intel Xeon).", "search by a learned potential (OrbMol-v2) plus a model of solvation, 4 runs (3 to 10 atoms): 10 to 304 s each on 4 vCPUs (AMD EPYC, Intel Xeon).", "relaxation of the lowest candidates by B3LYP-D4 in C-PCM water, in PySCF, 5 runs (3 to 13 atoms): 17 to 127 s each on 4 vCPUs (AMD EPYC, Intel Xeon).", "vibrations by B3LYP-D4 in C-PCM water, in PySCF, 5 runs (3 to 13 atoms): 7 to 152 s each on 4 vCPUs (AMD EPYC, Intel Xeon)."]}